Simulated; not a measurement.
{"material": "amorphous As₁₉Ge₆Se₇₅", "nominal_atomic_percent": {"As": 19.0, "Ge": 6.0, "Se": 75.0}, "how_its_cells_were_made": "A learned potential (a NEP) cooled 6 melts of about 100 atoms (starting temperature 1200 K) at 0.7 K/ps, under 0.3 GPa, and another, PET-MAD, annealed them. VASP, in r²SCAN+rVV10 without spin, then relaxed each glass's atoms and volume at 0 K. The melts were cooled under a load, which was chosen to bring six trial glasses near their measured densities. So fast a quench leaves more disorder than a real glass has, and the composition may really crystallise or unmix.", "cell": "Number 2 of 6. One cell's values scatter about the glass's.", "atoms_in_the_cell": {"As": 20, "Ge": 6, "Se": 77}, "structure": {"method": "A learned potential's quench, last relaxed in r²SCAN+rVV10 by our DFT code.", "cubic_cell_side_angstrom": 14.575, "positions_angstrom": {"As": [[13.98, 12.03, 10.1], [0.79, 1.56, 4.07], [13.03, 1.29, 11.96], [12.33, 6.93, 1.03], [9.27, 4.21, 11.79], [8.07, 3.16, 5.47], [8.21, 11.96, 9.01], [1.84, 6.69, 1.45], [1.66, 0.64, 12.46], [14.37, 4.99, 4.95], [2.28, 2.16, 7.81], [9.24, 13.55, 1.66], [7.2, 5.59, 3.06], [6.41, 3.78, 13.59], [14.3, 8.85, 10.97], [5.88, 10.3, 12.42], [9.89, 9.96, 2.49], [9.1, 8.5, 8.39], [1.81, 2.28, 0.76], [0.04, 10.61, 2.2]], "Ge": [[7.25, 7.27, 11.24], [8.28, 2.66, 1.92], [3.76, 6.74, 9.79], [10.8, 13.89, 9.9], [8.27, 0.79, 8.04], [4.04, 12.97, 11.62]], "Se": [[8.0, 9.54, 11.59], [12.59, 10.02, 9.76], [9.59, 4.49, 2.49], [10.45, 12.42, 8.09], [3.62, 9.7, 5.09], [14.26, 13.95, 12.88], [4.68, 6.58, 3.29], [12.63, 5.7, 6.51], [6.91, 13.48, 7.68], [7.61, 10.17, 7.54], [14.25, 0.53, 2.11], [4.96, 11.19, 10.39], [1.56, 7.7, 3.63], [10.21, 0.89, 6.63], [5.0, 7.24, 1.04], [7.52, 9.32, 2.87], [3.71, 0.45, 4.77], [1.5, 5.19, 6.7], [4.15, 13.57, 0.59], [3.9, 9.3, 0.76], [12.93, 8.7, 14.05], [11.55, 5.21, 14.05], [5.98, 14.21, 12.28], [13.66, 12.2, 3.78], [4.95, 7.21, 11.85], [13.99, 8.6, 3.35], [2.83, 4.08, 14.05], [9.6, 7.61, 6.19], [4.77, 4.94, 8.6], [8.98, 0.82, 10.31], [1.2, 12.37, 4.85], [12.33, 4.25, 10.56], [3.39, 0.1, 7.1], [6.86, 2.58, 7.51], [7.23, 5.4, 5.51], [13.54, 2.75, 5.11], [14.36, 5.62, 1.02], [10.08, 12.18, 3.46], [13.98, 2.38, 0.69], [4.62, 7.96, 6.27], [1.74, 8.62, 14.56], [7.11, 12.46, 13.31], [4.68, 11.65, 5.85], [0.99, 11.17, 6.83], [2.05, 3.29, 2.95], [8.75, 6.35, 12.82], [7.49, 8.82, 0.54], [9.39, 10.39, 0.17], [5.95, 12.26, 1.1], [12.94, 5.83, 12.16], [10.24, 4.99, 9.72], [6.12, 3.5, 2.52], [11.33, 14.15, 0.56], [5.95, 0.1, 4.34], [2.98, 3.52, 5.99], [0.5, 2.46, 11.39], [12.74, 0.63, 9.62], [4.39, 2.5, 13.22], [2.88, 12.27, 13.63], [3.82, 3.03, 9.58], [9.1, 0.81, 3.21], [7.52, 6.7, 8.94], [10.27, 3.24, 6.43], [2.54, 14.25, 10.36], [6.13, 12.27, 4.04], [10.84, 12.45, 11.8], [1.73, 6.1, 10.86], [0.17, 7.07, 9.4], [13.17, 7.93, 6.86], [14.36, 12.92, 7.91], [8.01, 2.03, 14.22], [6.98, 3.62, 11.24], [3.65, 8.65, 8.39], [10.21, 14.35, 13.11], [12.64, 10.64, 0.74], [11.35, 9.1, 5.78], [1.35, 10.62, 10.52]]}}, "density": {"method": "The volume that VASP's r²SCAN+rVV10 gave after the learned potential's quench.", "known_error": "It was about 4% under the measured density in 32 chalcogenide glasses and films.", "g_per_cm3": 4.3}, "thermal_conductivity": {"method": "Calculated by the harmonic theory of Allen and Feldman, in r²SCAN+rVV10 without spin, by our plane-wave PAW DFT code. That relaxed the cell's atoms again at its volume, to 0.003 eV/Å, and found its force constants by perturbation theory, at 300 eV and Γ. They were interpolated to 4×4×4 wavevectors, with the long-ranged forces of the Born charges. A mode's diffusivity sums its couplings to the others by the heat flux, and we gave that sum's delta function a Gaussian's standard deviation of 0.36 meV, which is four spacings of the lower half of the modes. The modes have Bose–Einstein statistics, and the structure is frozen at every temperature. Anharmonicity, the long free paths of sound waves, any electrons' heat and a film's interfaces are left out.", "known_error": "It usually reads low, and it failed its check on changes. For about 35 chalcogenide glasses and films at room temperature, it gave a median of about 0.75 of the measured value, and 0.6 to 1.15 for eight in ten. Most bulk selenides read about 0.7, as did Ge₂Sb₂Te₅, the best-measured film, while one laboratory's films and two Te-rich glasses mostly read high. It followed the changes among bulk Ge–Ga–Se glasses, but among like tellurides it did worse than assuming none. Other temperatures are unchecked, and many such glasses soften or crystallise below 600 K.", "cautions": ["Some of these results are doubtful; see the notes after them."], "at_300_k_w_per_m_k": 0.147, "along_x_y_and_z_at_300_k_w_per_m_k": [0.154, 0.148, 0.139], "by_temperature_w_per_m_k": {"100 K": 0.134, "150 K": 0.141, "200 K": 0.145, "250 K": 0.146, "300 K": 0.147, "400 K": 0.148, "500 K": 0.149, "600 K": 0.149}, "notes_on_the_results": {"cautions": ["In this cell, some interpolated modes away from Γ are imaginary, and are left out.", "It had an imaginary mode of 5.5 cm⁻¹ at Γ, and was pushed along that and relaxed again."]}}, "dielectric_response": {"method": "Perturbation theory in r²SCAN+rVV10 by our DFT code, on one shifted k-point, with the ions' part from the harmonic modes at Γ. One soft mode can dominate that part in a cell.", "known_error": "These weren't checked against measurements, and defect levels in a quenched cell's gap can inflate them. In 99 chalcogenide cells the electronic constant was a median 6% above that of a method in VASP, and the static one 9%.", "electronic_dielectric_constant": 7.61, "static_dielectric_constant": 19.2, "mean_born_charges_e": {"As": 1.78, "Ge": 2.47, "Se": -0.66}}, "run_times": ["r²SCAN+rVV10 relaxation, perturbation theory with a field and Allen–Feldman sums in our DFT code (103 atoms): 2,638 s on 16 vCPUs (AMD EPYC)."]}